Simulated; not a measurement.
{"material": "amorphous Sb₃₃Se₆₇", "nominal_atomic_percent": {"Sb": 33.0, "Se": 67.0}, "how_its_cells_were_made": "A learned potential (a NEP) made 4 melts of about 100 atoms. Molecular dynamics on the forces of r²SCAN+rVV10, by our DFT code at Γ and a low cutoff, cooled them from 1200 to 300 K at 14 K/ps, under 0.3 GPa. The same functional and build, without spin, then relaxed each glass's atoms and volume at 0 K. The load was chosen to bring six trial glasses near their measured densities when a learned potential cooled them. So fast a quench leaves more disorder than a real glass has, and keeps some of its melt's bonds. The composition may really crystallise or unmix.", "cell": "Number 1 of 4. One cell's values scatter about the glass's.", "atoms_in_the_cell": {"Sb": 32, "Se": 65}, "structure": {"method": "A quench on DFT's forces, last relaxed in r²SCAN+rVV10 by our DFT code.", "cubic_cell_side_angstrom": 14.371, "positions_angstrom": {"Sb": [[13.39, 1.45, 1.9], [13.31, 2.19, 10.63], [12.28, 14.25, 5.14], [3.1, 3.72, 10.73], [1.2, 12.75, 3.63], [4.53, 6.9, 6.61], [9.79, 5.37, 0.19], [4.94, 2.39, 6.42], [8.84, 10.77, 10.65], [8.05, 13.54, 1.34], [11.01, 9.84, 7.71], [14.15, 7.09, 7.24], [9.74, 0.2, 12.47], [4.85, 2.17, 2.56], [0.03, 5.86, 10.99], [5.22, 9.48, 3.63], [9.19, 2.24, 9.28], [2.28, 14.3, 14.36], [7.41, 12.6, 4.89], [0.33, 10.0, 0.27], [7.12, 5.96, 3.48], [9.92, 3.11, 4.08], [2.02, 0.38, 8.27], [6.46, 1.85, 11.48], [0.01, 8.46, 3.83], [5.18, 4.74, 13.73], [5.63, 10.53, 7.22], [9.93, 9.34, 0.36], [14.17, 12.48, 10.72], [13.41, 4.38, 4.8], [7.1, 5.57, 9.82], [10.74, 7.52, 11.32]], "Se": [[4.09, 2.03, 12.49], [13.39, 11.88, 4.59], [1.89, 6.74, 4.2], [10.65, 7.21, 1.74], [11.61, 10.58, 1.98], [8.6, 1.43, 0.12], [8.43, 1.82, 6.75], [1.98, 13.9, 10.75], [13.87, 12.38, 8.11], [7.8, 4.3, 1.63], [2.85, 5.44, 8.06], [4.58, 0.34, 8.12], [12.85, 8.42, 9.09], [5.9, 3.27, 9.35], [12.33, 6.77, 5.35], [0.16, 13.25, 1.22], [4.15, 5.94, 11.66], [4.31, 8.65, 8.49], [6.91, 8.95, 5.57], [11.63, 2.98, 6.07], [1.04, 3.93, 12.42], [1.6, 5.21, 2.34], [5.94, 6.95, 0.63], [11.71, 9.44, 12.82], [13.4, 4.32, 9.14], [9.12, 5.35, 5.04], [8.66, 7.09, 12.9], [0.13, 1.12, 4.31], [12.28, 5.75, 12.5], [7.43, 4.09, 12.46], [3.89, 0.89, 4.58], [8.7, 8.99, 8.51], [2.16, 10.93, 13.02], [9.58, 4.79, 9.28], [0.95, 9.15, 6.17], [12.09, 4.04, 2.57], [9.2, 12.22, 13.22], [4.39, 11.27, 10.53], [6.64, 5.61, 7.18], [12.19, 0.53, 13.37], [0.97, 10.16, 11.11], [1.24, 7.62, 14.02], [2.55, 3.58, 6.64], [2.42, 2.15, 1.39], [9.94, 11.87, 4.99], [10.34, 9.83, 3.83], [5.73, 14.19, 0.28], [14.31, 6.24, 1.07], [1.71, 12.38, 7.3], [11.89, 2.86, 12.74], [4.6, 8.77, 0.0], [6.21, 10.19, 13.44], [3.98, 11.1, 5.24], [1.8, 10.22, 2.48], [8.98, 13.9, 6.93], [4.93, 4.5, 3.97], [5.81, 12.96, 11.31], [10.97, 11.78, 9.4], [4.01, 12.75, 1.18], [11.49, 1.05, 9.12], [6.88, 11.1, 2.49], [11.29, 0.23, 2.75], [7.53, 12.88, 9.7], [5.92, 9.52, 11.19], [7.59, 0.47, 3.61]]}}, "density": {"method": "The volume that r²SCAN+rVV10 gave in our DFT code, after its own quench.", "known_error": "It wasn't checked against measurements of glasses with Sb or Te.", "g_per_cm3": 5.05}, "thermal_conductivity": {"method": "Calculated by the harmonic theory of Allen and Feldman, in r²SCAN+rVV10 without spin, by our plane-wave PAW DFT code. That relaxed the cell's atoms again at its volume, to 0.003 eV/Å, and found its force constants by perturbation theory, at 300 eV and Γ. They were interpolated to 4×4×4 wavevectors, with the long-ranged forces of the Born charges. A mode's diffusivity sums its couplings to the others by the heat flux, and we gave that sum's delta function a Gaussian's standard deviation of 0.33 meV, which is four spacings of the lower half of the modes. The modes have Bose–Einstein statistics, and the structure is frozen at every temperature. Anharmonicity, the long free paths of sound waves, any electrons' heat and a film's interfaces are left out.", "known_error": "It usually reads low, and it failed its check on changes. For about 35 chalcogenide glasses and films at room temperature, it gave a median of about 0.75 of the measured value, and 0.6 to 1.15 for eight in ten. Most bulk selenides read about 0.7, as did Ge₂Sb₂Te₅, the best-measured film, while one laboratory's films and two Te-rich glasses mostly read high. It followed the changes among bulk Ge–Ga–Se glasses, but among like tellurides it did worse than assuming none. Other temperatures are unchecked, and many such glasses soften or crystallise below 600 K. Those checks were on cells that learned potentials had cooled, and none has tested cells that DFT cooled.", "at_300_k_w_per_m_k": 0.158, "along_x_y_and_z_at_300_k_w_per_m_k": [0.152, 0.164, 0.158], "by_temperature_w_per_m_k": {"100 K": 0.144, "150 K": 0.152, "200 K": 0.155, "250 K": 0.157, "300 K": 0.158, "400 K": 0.159, "500 K": 0.159, "600 K": 0.16}}, "dielectric_response": {"method": "Perturbation theory in r²SCAN+rVV10 by our DFT code, on one shifted k-point, with the ions' part from the harmonic modes at Γ. One soft mode can dominate that part in a cell.", "known_error": "These weren't checked against measurements, and defect levels in a quenched cell's gap can inflate them. In 99 chalcogenide cells the electronic constant was a median 6% above that of a method in VASP, and the static one 9%.", "electronic_dielectric_constant": 9.76, "static_dielectric_constant": 22.7, "mean_born_charges_e": {"Sb": 2.96, "Se": -1.46}}, "run_times": ["r²SCAN+rVV10 relaxation, perturbation theory with a field and Allen–Feldman sums in our DFT code (97 atoms): 4,508 s on 16 vCPUs (Intel Xeon)."]}